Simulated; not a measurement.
{"formula": "Na3LiTc2O6", "space_group": "C2/m", "property": "magnetic ordering temperature, exchange couplings and magnons", "method": {"name": "r²SCAN linear response, with a classical Monte Carlo", "program": "The DFT code and UppASD 6.0.2"}, "notes": ["The spins are turned slightly, with all the electrons free to relax, and the energy is mapped on E = −Σ J e·e over pairs of unit vectors, so a positive J favours parallel spins.", "The Curie–Weiss temperature is much rougher than an ordering temperature, and can have the wrong sign where couplings compete.", "A coupling's neighbours are the number of such pairs that an atom of its first site has, on average.", "With the same couplings, quantum spins S would have mean-field and Curie–Weiss temperatures (S + 1)/S times as large as these classical ones.", "The remaining notes are on the crystal's structure and ground state.", "r²SCAN can choose the wrong magnetic order, or give one to a crystal that really has none."], "caution": "The crystal's structure or ground state is in some doubt; see the notes after the results.", "structure": {"cell": {"a": 5.272, "b": 9.142, "c": 5.608, "beta": 108.23}, "sites": [["Na", "2a", 0, 0, 0], ["Na", "4g", 0, 0.3412, 0], ["Li", "2d", 0, 0.5, 0.5], ["Tc", "4h", 0, 0.1674, 0.5], ["O", "4i", 0.2195, 0, 0.7054], ["O", "8j", 0.2442, 0.325, 0.7077]], "relaxed_in": "r²SCAN", "starting_structure": "a calculated one from the Open Quantum Materials Database"}, "values": {"neel_temperature_K": 88, "mean_field_temperature_K": 207, "curie_weiss_temperature_K": -197, "model_keeps_the_order": null, "magnon_bandwidth_meV": null, "mean_spins_with_what_they_induce_μB": {"Tc": 2.86}, "chief_couplings": [{"pair": "Tc–Tc", "distance_Å": 3.04, "neighbours": 2, "spins": "opposed", "J_meV": -17.7}, {"pair": "Tc–Tc", "distance_Å": 3.06, "neighbours": 1, "spins": "opposed", "J_meV": -12.8}, {"pair": "Tc–Tc", "distance_Å": 5.28, "neighbours": 2, "spins": "parallel", "J_meV": 0.45}, {"pair": "Tc–Tc", "distance_Å": 5.28, "neighbours": 4, "spins": "parallel", "J_meV": 0.26}, {"pair": "Tc–Tc", "distance_Å": 6.09, "neighbours": 3, "spins": "opposed", "J_meV": -1.1}, {"pair": "Tc–Tc", "distance_Å": 6.39, "neighbours": 4, "spins": "half opposed", "J_meV": -0.26}]}, "ground_state": {"method": "r²SCAN", "program": "dft", "energy_above_hull_meV_per_atom": 0, "magnetic_order": "antiferromagnetic"}, "notes_on_the_results": {"notes": ["In this calculation it is an insulator.", "All of one atom's couplings add up to: Tc +53.5 meV. In such a sum each counts as positive where it favours this order. The model fades them out between 7 and 14 Å, and each sum is of the faded ones, though the chief couplings are given whole. In the model, parallel spins lie 52 meV per spin above this order, with the structure held.", "Cooled in UppASD, the model ends in a collinear state that may be only another domain of the calculated order, 0.03 meV per spin below this order. That gain is 0.1% of the cooled state's energy. In that state the Tc–Tc pairs at 6.39 Å that are parallel in this order have a mean cosine of −1.00, and the Tc–Tc pairs at 6.39 Å that are opposed in this order have a mean cosine of +1.00.", "In a classical Monte Carlo (UppASD) the cooled state orders at 88 K, against 207 K in mean field. That state may not be the calculated order, but is nearly level with it and has no net moment either, so its temperatures are taken for the crystal's. In one direction its order has next to no stiffness, since its layers or chains are hardly coupled or since couplings cancel, and a lone layer or chain of such spins never quite orders. So the Monte Carlo's figure is only an estimate: the temperature at which the order spreads across the finite sample that was simulated, or across one of its layers. Whether and where the real crystal orders would depend on its anisotropy and on quantum fluctuations, which are left out.", "The response is on a k-mesh of 180 points, with a smearing of 0.05 eV.", "Moments on 4d and 5d elements, here Tc, often shrink when they're turned far, which this model leaves out.", "The remaining notes are on the crystal's structure and ground state.", "Without a U, the gap in r²SCAN of a compound with moments on an open d shell can be several times too narrow."]}, "run_times": {"this_property": ["r²SCAN single point (12 atoms, 5×5×5 k-mesh, spin-polarised, light settings): 13 s on 4 vCPUs (Intel Xeon).", "r²SCAN single point with exchange couplings (12 atoms, 180 k-points, spin-polarised): 8.7 min on 4 vCPUs (Intel Xeon).", "UppASD, classical Heisenberg Monte Carlo temperature scan with the model's ground state and spin waves (2 spins and 189 couplings per cell, supercells of some thousands of spins): 3.8 min on 2 vCPUs (AMD EPYC).", "Together these used 43 vCPU-minutes."]}}